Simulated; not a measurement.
{"formula": "HfWMn2", "space_group": "Fm-3m", "property": "relaxed structure and formation energy", "method": {"name": "r²SCAN", "program": "dft", "known_error": "On alloys and other crystals with few anions or none in our tests, it missed measured formation enthalpies by 0.05 eV per atom and volumes by 1.5% on average. Its competing phases and elements may have used any of our builds. Put on one zero, their energies agreed within 0.13 meV per atom in nine of ten, but about one magnetic run in fifty ended in another state."}, "notes": ["A learned potential took the relaxation's first steps, and DFT finished it. No distortion of lower symmetry was looked for, except any that an order of spins or orbitals brings, so the crystal may be unstable against one.", "The hull is built from a list of measured and predicted phases of these elements, in the same method. Most of those were relaxed by a learned potential and then loosely by DFT, which in a few left the potential's cell as it was.", "In our tests the cohesive energies of 22 transition metals missed by 0.4 eV per atom on average, and a compound carries its elements' errors in proportion.", "The states at the Fermi level are averaged over about 0.1 eV.", "The formation energy is relative to hcp Hf, bcc W and antiferromagnetic δ-Mn (lower in r²SCAN than its usual form).", "Our list of phases has no other structure of this formula, so none was compared."], "values": {"formation_energy_eV_per_atom": 0.058, "energy_above_hull_meV_per_atom": 201, "cohesive_energy_eV_per_atom": 5.14, "band_gap_eV": 0.0, "states_at_fermi_level_per_eV_per_atom": 0.27, "unenhanced_sommerfeld_coefficient_mJ_per_K2_per_mol_of_atoms": 0.64, "density_g_per_cm3": 13.84, "volume_Å3_per_atom": 14.17, "magnetic_order": "none", "formation_energy_with_spin_orbit_eV_per_atom": 0.052, "band_gap_with_spin_orbit_eV": 0.0, "states_at_fermi_level_with_spin_orbit_per_eV_per_atom": null, "dimensions_of_bonding": 3, "is_polar": false, "nearest_neighbours_Å": {"Hf–Mn": 2.64, "W–Mn": 2.64}, "neighbours": {"Hf": "8 Mn at 2.64 Å and 6 W at 3.05 Å", "W": "8 Mn at 2.64 Å and 6 Hf at 3.05 Å", "Mn": "4 W at 2.64 Å, 4 Hf at 2.64 Å and 6 Mn at 3.05 Å"}, "lowest_mixture_of_other_formulas": [{"formula": "HfMn2", "space_group": "P6_3/mmc", "share_of_atoms": 0.75, "formation_energy_eV_per_atom": -0.192, "structure_is_from": "the Materials Project"}, {"formula": "W", "share_of_atoms": 0.25}], "energy_above_that_mixture_meV_per_atom": 201}, "structure": {"cell": {"a": 6.097}, "sites": [["Hf", "4a", 0, 0, 0], ["W", "4b", 0.5, 0.5, 0.5], ["Mn", "8c", 0.25, 0.25, 0.25]], "relaxed_in": "r²SCAN", "before_relaxation": {"source": "a calculated one from the Alexandria database", "space_group": "Fm-3m", "cell": {"a": 6.128}, "sites": [["Hf", "4a", 0, 0, 0], ["W", "4b", 0.5, 0.5, 0.5], ["Mn", "8c", 0.25, 0.25, 0.25]]}}, "notes_on_the_results": {"notes": ["The values with spin–orbit coupling rest on a further run, with no atom moved. All the others leave it out. The states vary steeply with energy near the Fermi level, so their average can be far from the density at that level itself.", "The relaxed crystal is itself among the listed phases, one built by analogy with a form of TiWMn₂.", "No lower state came from starting with parallel or opposed spins.", "Its electrons could fill whole bands, but these overlap the next by at least 0.84 eV.", "No value is given for the states at the Fermi level with spin–orbit coupling, since the states vary too steeply with energy there for an average to describe them."]}, "run_times": {"relaxation_and_ground_state": ["The learned potential PET-OMat, first guess at the structure, which DFT may not use (4 atoms): 11 s on 4 vCPUs (AMD EPYC).", "r²SCAN single point, 13 runs: from 6 s (4 atoms, 6×6×6 k-mesh, spin-polarised) to 24 s (8 atoms, 256 k-points, spin-polarised, light settings) on 4 vCPUs (Intel Xeon), summing to 3.4 min.", "r²SCAN relaxation, 2 runs (4 atoms, 4 steps): 8 s (9×9×9 k-mesh) and 22 s (16×16×16 k-mesh) on 4 vCPUs (Intel Xeon).", "r²SCAN single point (4 atoms, 8×8×8 k-mesh, spin-polarised, light settings): 13 s on 4 vCPUs (Intel Xeon).", "r²SCAN single point with band energies (4 atoms, 9×9×9 k-mesh, bands at 132 k-points): 8 s on 4 vCPUs (Intel Xeon).", "r²SCAN single point with density of states (4 atoms, 13×13×13 k-mesh): 9 s on 4 vCPUs (Intel Xeon).", "r²SCAN+SOC single point with density of states (4 atoms, 13×13×13 k-mesh): 23 s on 16 vCPUs (Intel Xeon).", "Together these used 24 vCPU-minutes."]}}